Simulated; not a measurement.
{"formula": "Ba2ZnHfS5", "space_group": "Cmc2_1", "property": "spontaneous polarisation and its reversal", "method": {"name": "r²SCAN+rVV10, by the Berry phase along a path from a relaxed non-polar structure, at 0 K", "program": "The DFT code, with our own scripts for that structure, the path, the branch and the barrier", "known_error": "In our tests on 22 ferroelectric phases, the polarisation at 0 K was typically 28% from the one measured at finite temperature and usually too high, by half or more in all five with barriers under 5 meV per atom. At worst it was 6.6 times the measured one in SrBi₂Ta₂O₉ and 3.5 times in Sn₂P₂S₆, or 1.9 and 2.3 times other published values, which we took up only after seeing those misses. No measurement tests the barrier or the field."}, "notes": ["The polarisation is the change from the reference, a non-polar structure halfway to the reversed crystal, on the one branch that the Berry phase follows over 6 points of a path from there to the crystal, which are interpolated and not relaxed. It is the charge that this route carries, and one that moves other atoms, or turns whole molecules, can give another size or the opposite sign.", "The reference was relaxed with its symmetry held, and is given with its own axes, origin and order of sites.", "The reference is the top of the path. Another route could be easier.", "The ideal field comes from the path's steepest slope of the energy against the polarisation, with the whole crystal turning over at once. Real crystals switch at far lower fields, by moving the walls between domains, if they don't break down first.", "The search went on to far references, which take a large shear, or a shift of over 1.2 Å for some atom or 0.56 Å as a root mean square.", "Of three far references that were found, DFT was given only the one that a learned potential, PET-OMat, chose after relaxing each itself. No value here is the potential's.", "References were sought only in the crystal's primitive cell. An antipolar order that needs a larger cell wasn't tried, and could lie far lower, even below the crystal.", "The values leave out spin–orbit coupling.", "The remaining notes are on the crystal's structure and ground state.", "The gap in r²SCAN+rVV10 is typically 20 to 30% too narrow, by our tests."], "values": {"spontaneous_polarisation_μC_per_cm2": 24.6, "switching_barrier_upper_bound_meV_per_atom": 92.5, "polar_well_depth_upper_bound_meV_per_atom": 92.5, "ideal_switching_field_upper_bound_MV_per_cm": 45.0, "its_components_along_the_axes_μC_per_cm2": {"c": 24.6}, "quanta_between_branches_μC_per_cm2": {"c": 45.6}, "shifts_along_the_polarisation_Å": {"Ba1": 0.52, "Ba2": 0.04, "Zn": 0.96, "Hf": 0.09, "S1": -0.29, "S2": 0.09, "S3": 0.14, "S4": 0.24, "S5": -0.17}, "reference_band_gap_eV": 0.9, "reference_energy_above_the_crystal_meV_per_atom": 92.5, "reference_structure": {"space_group": "Cmcm", "cell": {"a": 3.979, "b": 17.545, "c": 12.344}, "sites": [["Ba", "8f", 0, 0.3797, 0.0419], ["Zn", "4c", 0, 0.0043, 0.25], ["Hf", "4c", 0, 0.7177, 0.25], ["S", "4a", 0, 0, 0], ["S", "4c", 0, 0.5689, 0.25], ["S", "4c", 0, 0.8646, 0.25], ["S", "8f", 0, 0.2105, 0.1173]]}}, "structure": {"cell": {"a": 3.94, "b": 17.849, "c": 12.592}, "sites": [["Ba", "4a", 0, 0.1128, 0], ["Ba", "4a", 0, 0.1273, 0.3781], ["Zn", "4a", 0, 0.443, 0.2429], ["Hf", "4a", 0, 0.2086, 0.6736], ["S", "4a", 0, 0.0627, 0.6437], ["S", "4a", 0, 0.2881, 0.0408], ["S", "4a", 0, 0.3063, 0.3105], ["S", "4a", 0, 0.3457, 0.6857], ["S", "4a", 0, 0.499, 0.4028]], "relaxed_in": "r²SCAN+rVV10", "starting_structure": "a calculated one from the Alexandria database"}, "ground_state": {"method": "r²SCAN+rVV10", "program": "dft", "energy_above_hull_meV_per_atom": 33, "magnetic_order": "none"}, "notes_on_the_results": {"notes": ["The shifts of the crystal's sites run from the reference to the crystal, and are measured from the mean of the S atoms. The largest shift in any direction is 1.34 Å, of Zn.", "The path has a gap at every point that was calculated.", "A far one, in space group C2/c, lies 314 meV per atom above the crystal. It gives no polarisation, since it has no gap, or one under 0.15 eV, in r²SCAN+rVV10 (whose gaps are usually too narrow)."]}, "run_times": {"this_property": ["r²SCAN+rVV10 relaxation, 5 runs (18 atoms): from 12 s (81 k-points, 2 steps) to 54 s (240 k-points, 7 steps) on 16 vCPUs (Intel Xeon), summing to 2.6 min.", "r²SCAN+rVV10 single point, 2 runs (18 atoms): 11 s (120 k-points) and 27 s (240 k-points) on 16 vCPUs (Intel Xeon).", "r²SCAN+rVV10 single point with band energies, 2 runs (18 atoms, 81 k-points): 8 s (bands at 18 k-points) and 22 s (bands at 86 k-points) on 16 vCPUs (Intel Xeon).", "r²SCAN+rVV10 single point with Berry-phase polarisation, 6 runs (18 atoms, 98 k-points): 10 to 29 s each on 16 vCPUs, summing to 1.8 min.", "The learned potential PET-OMat, screening of polarisation-switching paths (18 atoms, 3 paths): 30 s on 4 vCPUs (Intel Xeon).", "Together these used 90 vCPU-minutes."]}}